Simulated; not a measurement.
{"formula": "Mg2ZnWN4", "space_group": "I-42m", "property": "large polarons", "method": {"name": "r²SCAN, by Fröhlich's model and Feynman's solution of it, from the band masses, the Born charges and the vibrations at Γ", "program": "dft", "known_error": "In our tests on six simple semiconductors and halides, the electrons' coupling lay within 20% of the value that follows from measurements in five (listed by Devreese, arXiv:cond-mat/0004497) and was half of it in CuCl (whose measured phonon we took from memory), and holes, edges of d or f bands and compounds of Pb, Bi or Po weren't tested."}, "notes": ["Spin–orbit coupling is left out. Where an edge is made of the levels of W, other than s levels, it can change that carrier's mass severalfold, and the other values change with the mass.", "Masses are in electron masses, at the polar phonons' energy from each band edge, and α is the Fröhlich coupling. The model leaves out short-range forces, which can trap a carrier whatever its α.", "Here k is in the reciprocal vectors of the cell that is given.", "The remaining notes are on the crystal's structure and ground state.", "The gap in r²SCAN is typically 20 to 30% too narrow, by our tests."], "structure": {"cell": {"a": 4.647, "c": 9.357}, "sites": [["Mg", "4d", 0, 0.5, 0.25], ["Zn", "2a", 0, 0, 0], ["W", "2b", 0, 0, 0.5], ["N", "8i", 0.2319, 0.2319, 0.3842]], "relaxed_in": "r²SCAN", "starting_structure": "a calculated one from the Alexandria database"}, "values": {"electron_frohlich_coupling": 1.05, "electron_polaron_binding_meV": 81, "electron_polaron_mass_m_e": 0.68, "hole_frohlich_coupling": null, "hole_polaron_binding_meV": null, "hole_polaron_mass_m_e": null, "mean_longitudinal_polar_phonon_meV": 75}, "ground_state": {"method": "r²SCAN", "program": "dft", "energy_above_hull_meV_per_atom": 32, "magnetic_order": "none"}, "notes_on_the_results": {"notes": ["ε∞ is 5.21 and ε₀ is 10.3, and 1/ε∞ − 1/ε₀, as a mean over directions, is 0.0943. The longitudinal polar modes that screen most lie between 31 and 105 meV. One mean stands for them only roughly.", "Electrons, at the zone-boundary point k = (0, 0, 1): the conductivity mass is 0.53, and α uses ⟨√m⟩² = 0.65. Summed over the polar modes, α is 1.05, and with a mean phonon of 76 meV the length √(ħ/2mω) is 8.8 Å. The polaron is bound by 81.0 meV, and its mass is 0.68. With the band's anisotropy, the coupling is taken to add to the polaron's mass as α = 1.32 would in a round band. By direction and band, the masses run from about 0.36 to 3.6 or more, so one mass stands for them only roughly.", "Holes, at a point near k = (0.44, 0, 0): the conductivity mass is 1.2, and α uses ⟨√m⟩² = 1.2. Summed over the polar modes, α is 1.44, and with a mean phonon of 75 meV the length √(ħ/2mω) is 6.4 Å. The polaron is bound by 111 meV, and its mass is 1.6. None of these numbers for the holes counts as a value, since in r²SCAN another valley at the zone-boundary point k = (0.5, 0.5, 0), or a flat stretch of the band, lies within 0.05 eV of their edge, and the model leaves that out."]}, "run_times": {"this_property": ["r²SCAN DFPT Γ-point phonons, permittivity and Born charges with their ground state (8 atoms, 128 k-points, further k-points of its own for the field's response): 10 s on 16 vCPUs (AMD EPYC).", "r²SCAN single point with band energies, 5 runs (8 atoms, 5×5×5 k-mesh): from 4 s (bands at 4 k-points) to 35 s (bands at 98 k-points) on 4 vCPUs (Intel Xeon), summing to 85 s.", "Together these used 8.3 vCPU-minutes."]}}